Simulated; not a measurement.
{"formula": "V2O3", "space_group": "C2/c", "property": "sound speeds, the Debye temperature, and rough estimates of the thermal conductivity", "method": {"name": "Christoffel's equation for sound, starting from the crystal as relaxed in PBE+U (U = 2.4 eV on V)", "program": "dft", "run_in": "PBE+U", "by_quantity": ["Debye temperature, longitudinal speed of sound, transverse speed of sound: PBE+U, from the elastic constants"], "in_general": "The elastic constants, from strained cells in the ground state's own method, give the speeds and the Debye temperature. Cahill's model gives the conductivity of a glass, and Slack's formula a rough one for the crystal, with no scattering calculated and the anharmonicity guessed from Poisson's ratio. In our test on 51 measured crystals, with r²SCAN's elastic constants, Slack's was typically off by a factor of 2.6, either way. The ground state's own program gives the stresses. Our own scripts fit the elastic constants to them, and apply the published formulas."}, "structure": {"cell": {"a": 8.722, "b": 5.12, "c": 5.598, "beta": 123.28}, "sites": [["V", "8f", 0.0962, 0.2472, 0.0494], ["O", "4e", 0, 0.0678, 0.25], ["O", "8f", 0.1522, 0.3999, 0.7573]], "relaxed_in": "PBE+U (U = 2.4 eV on V)", "starting_structure": "a measured one from the Crystallography Open Database"}, "values": {"longitudinal_sound_speed_of_a_polycrystal_in_km/s": 8.09, "shear_sound_speed_of_a_polycrystal_in_km/s": 4.27, "Debye_mean_of_the_sound_speeds_in_km/s": 4.77, "highest_sound_speed_in_any_direction_in_km/s": 8.66, "lowest_sound_speed_in_any_direction_in_km/s": 3.87, "acoustic_impedance_of_a_polycrystal_in_MRayl": 38.5, "Debye_temperature_from_the_elastic_constants_in_K": 649, "least_lattice_thermal_conductivity_at_300_K_by_Cahill's_model_in_W/(m_K)": 1.44, "lattice_thermal_conductivity_at_300_K_by_Slack's_formula_in_W/(m_K)": 12.1}, "notes_on_the_results": {"notes": ["Sound, from the elastic constants by the DFT code's PBE+U: in a polycrystal 8.09 km/s lengthwise and 4.27 in shear, from a bulk modulus of 196 GPa, a shear modulus of 87.0 GPa and a density of 4.76 g/cm³. Its acoustic impedance is 38.5 MRayl.", "The three waves' speeds in km/s are 8.62, 4.30 and 4.08 along a; 7.79, 4.56 and 3.87 along b; 8.37, 4.56 and 4.31 along c. Over all directions they range from 3.87 to 8.66.", "Debye temperature: 649 K, from a mean speed of 4.77 km/s, which is over the single crystal's directions and weights the slowest waves most.", "Cahill's model gives 1.44 W/(m K) at 300 K for the conductivity that its lattice would have as a glass, which is roughly the least that it could have.", "Slack's formula gives 12 W/(m K) at 300 K, for 10 atoms in the primitive cell and a Grüneisen parameter of 1.81, which is only guessed from Poisson's ratio, 0.31. No scattering of phonons was calculated."]}, "run_times": {"this_calculation": ["PBE+U relaxation in a fixed cell for the elastic constants, 9 runs (20 atoms, 240 k-points, spin-polarised): from 57 s (2 steps) to 15 min (6 steps) on 16 vCPUs (Intel Xeon), summing to 63 min."]}}